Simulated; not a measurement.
{"formula": "Y2Co3AlGe4", "space_group": "P-4m2", "property": "electric field gradients and quadrupole couplings", "method": {"name": "r²SCAN", "program": "dft", "known_error": "In our tests on 74 crystals, none a known magnet or with a U, 83 quadrupole couplings lay typically 10% from the measured ones, but small ones can be far off, and in four salts with nearly degenerate d orbitals Fe's Mössbauer splittings were mostly 1.6 to 3 times too large."}, "notes": ["The gradients are for atoms at rest. Vzz is the tensor's principal value of largest size. A coupling is the size of eQVzz/h, for the isotope's tabulated quadrupole moment Q (Stone, IAEA, INDC(NDS)-0833, 2021). A site's number counts its element's sites in the structure's order.", "The gradients are those of the magnetic state, whose order, uneven filling of the orbitals or slight distortion can give a site a gradient or an asymmetry that the structure's symmetry forbids. Where it makes a site's atoms differ, the largest is given. An NQR line leaves out the hyperfine field of that order, which would split it.", "The remaining notes are on the crystal's structure and ground state.", "r²SCAN puts the magnetic metals Cr, Fe and Co too low in energy beside many of their compounds, so one that has been made can seem unstable, most of all where that element is among its competing phases.", "r²SCAN can give a metal moments that are too large, or that the real one lacks, and can choose the wrong order."], "structure": {"cell": {"a": 4.023, "c": 10.076}, "sites": [["Y", "2g", 0, 0.5, 0.266], ["Co", "1a", 0, 0, 0], ["Co", "2g", 0, 0.5, 0.619], ["Al", "1b", 0.5, 0.5, 0], ["Ge", "1c", 0.5, 0.5, 0.5], ["Ge", "1d", 0, 0, 0.5], ["Ge", "2g", 0, 0.5, 0.8467]], "relaxed_in": "r²SCAN", "starting_structure": "a calculated one from the Alexandria database"}, "values": {"sites": {"Y": {"Vzz_1e21_V_per_m2": 3.18, "asymmetry": 0.24}, "Co1": {"Vzz_1e21_V_per_m2": -1.91, "asymmetry": 0.0, "isotope": "59Co", "quadrupole_coupling_size_MHz": 19.4, "highest_NQR_line_MHz": 4.15}, "Co2": {"Vzz_1e21_V_per_m2": -0.57, "asymmetry": 0.12, "isotope": "59Co", "quadrupole_coupling_size_MHz": 5.81, "highest_NQR_line_MHz": 1.24}, "Al": {"Vzz_1e21_V_per_m2": -0.23, "asymmetry": 0.0, "Vzz_axis": "along c", "isotope": "27Al", "quadrupole_coupling_size_MHz": 0.816, "highest_NQR_line_MHz": 0.245}, "Ge1": {"Vzz_1e21_V_per_m2": -5.88, "asymmetry": 0.0, "isotope": "73Ge", "quadrupole_coupling_size_MHz": 27.9, "highest_NQR_line_MHz": 4.65}, "Ge2": {"Vzz_1e21_V_per_m2": -6.12, "asymmetry": 0.0, "isotope": "73Ge", "quadrupole_coupling_size_MHz": 29.0, "highest_NQR_line_MHz": 4.83}, "Ge3": {"Vzz_1e21_V_per_m2": 3.56, "asymmetry": 0.73, "isotope": "73Ge", "quadrupole_coupling_size_MHz": 16.9, "highest_NQR_line_MHz": 2.69}}}, "ground_state": {"method": "r²SCAN", "program": "dft", "energy_above_hull_meV_per_atom": 96, "magnetic_order": "ferromagnetic"}, "notes_on_the_results": {"notes": ["By Löwdin's projections, Al's p orbital along the axis of Vzz holds 0.74 electrons, and the two across it 0.76 each on average. These counts move charge from anions to cations, so they compare only between sites with like neighbours, and to about 0.03 electron. In our tests an imbalance of under 0.2 electron followed the gradient poorly.", "At Y, Co1, Co2, Ge1, Ge2 and Ge3, a coarser mesh of k-points may change the gradient by up to a quarter, or by 0.04 × 10²¹ V/m² where it is small."]}, "run_times": {"this_property": ["r²SCAN single point with electric field gradients, 2 runs (10 atoms, spin-polarised): 1.7 min (1,152 k-points) and 3.3 min (2,400 k-points) on 16 vCPUs (Intel Xeon).", "r²SCAN single point (10 atoms, 576 k-points, spin-polarised): 63 s on 16 vCPUs (Intel Xeon).", "Together these used 98 vCPU-minutes."]}}